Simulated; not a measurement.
{"formula": "Tb3Au3Sb4", "space_group": "I-43d", "property": "electronic permittivity and Born charges", "method": {"name": "HSE06 perturbation theory, with the ions held, on the structure from r²SCAN", "program": "our DFT code", "known_error": "In our tests of HSE06 on 19 crystals without moments, the electronic permittivity was typically 2% from the measured one, and at worst 35% too low, but no tested crystal had 4f in the core."}, "notes": ["The structure's stability wasn't tested in HSE06.", "The values leave out spin–orbit coupling.", "The remaining notes are on the crystal's structure and ground state.", "Tb is calculated as trivalent, with its 4f electrons held in the core, so their moment and levels are left out. Its PAW file is pslibrary's, regenerated with an added f projector that was set by agreement with VASP.", "The ground state's values with spin–orbit coupling are our DFT code's without it, plus the changes that VASP finds in r²SCAN, since our DFT code can't add it with our PAW files that hold 4f electrons in the core."], "caution": "Some of these results are doubtful; see the notes after them.", "values": {"electronic_permittivity": null, "refractive_index": null, "principal_refractive_indices": null, "birefringence": null, "reflectance_below_the_gap": null, "electronic_polarisability_Å3_per_formula_unit": null, "electronic_permittivity_tensor": null, "born_charges_e": null}, "structure": {"cell": {"a": 9.904}, "sites": [["Tb", "12a", 0.375, 0, 0.25], ["Au", "12b", 0.875, 0, 0.25], ["Sb", "16c", 0.0871, 0.0871, 0.0871]], "relaxed_in": "r²SCAN", "starting_structure": "a calculated one from the Open Quantum Materials Database"}, "ground_state": {"method": "r²SCAN", "program": "our DFT code", "energy_above_hull_meV_per_atom": 0, "magnetic_order_without_4f_moments": "none"}, "notes_on_the_results": {"notes": ["The numbers that follow are only as calculated, and are too unsure to count as results. The response to a field didn't converge with the k-points of our usual mesh, and no finer one was run.", "Electronic permittivity ε∞, with the ions held: 19.31. Well below the gap and above the vibrations, the mean gives a refractive index of 4.394.", "Born charges in e, as means over directions: Tb +3.35 (principal values +2.86, +2.86 and +4.32), Au −0.96, Sb −1.79 (principal values −2.22, −1.57 and −1.57).", "Where the gap without exact exchange is narrow or closed, as it is here, HSE06's electronic permittivity can be far off.", "The remaining notes are on the crystal's structure and ground state.", "Without spin–orbit coupling, a narrow gap in r²SCAN of a compound of Sb, Te, Hg or Tl can be too wide as well as too narrow."]}, "run_times": {"this_property": ["Our DFT code, HSE06 single point (20 atoms, 3×3×3 k-mesh): 2.4 min on 16 vCPUs (Intel Xeon).", "Our DFT code, HSE06 DFPT permittivity and Born charges with their ground state (20 atoms, 3×3×3 k-mesh): 12 min on 32 vCPUs (Intel Xeon).", "Our DFT code, r²SCAN DFPT permittivity and Born charges with their ground state, 2 runs (20 atoms): 1.7 min (3×3×3 k-mesh) and 5.1 min (4×4×4 k-mesh, 8×8×8 k-mesh for the field's response in a reduced basis) on 16 vCPUs.", "Together these used 8.8 vCPU-hours."]}}